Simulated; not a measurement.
{"material": "amorphous Ag₆Te₈₇Se₇", "nominal_atomic_percent": {"Ag": 6.0, "Se": 7.0, "Te": 87.0}, "how_its_cells_were_made": "The learned potential PET-MAD-S 1.6 cooled 6 melts of about 100 atoms (starting temperature 800 K) at 6.1 to 6.6 K/ps, under 1 GPa and with its pressure corrected to DFT's, to 45% of their starting temperature, and then to 300 K in a few ps. VASP, in r²SCAN+rVV10 without spin, then relaxed each glass's atoms and volume at 0 K. The melts were cooled under a load, which was chosen to bring six trial glasses near their measured densities. So fast a quench leaves more disorder than a real glass has, and the composition may really crystallise or unmix.", "cell": "Number 1 of 6. One cell's values scatter about the glass's.", "atoms_in_the_cell": {"Ag": 6, "Se": 7, "Te": 87}, "structure": {"method": "A learned potential's quench, last relaxed in r²SCAN+rVV10 by our DFT code.", "cubic_cell_side_angstrom": 15.106, "positions_angstrom": {"Ag": [[8.84, 5.09, 4.05], [12.72, 3.69, 9.19], [0.05, 13.25, 3.13], [3.62, 6.57, 7.53], [5.16, 14.29, 1.8], [11.8, 1.0, 1.41]], "Se": [[10.38, 4.3, 13.31], [14.92, 10.59, 3.25], [11.43, 7.52, 6.71], [10.65, 3.75, 7.57], [2.09, 12.55, 5.04], [4.6, 2.66, 7.1], [1.48, 4.25, 13.84]], "Te": [[6.82, 6.1, 5.86], [5.06, 13.66, 7.38], [12.93, 4.34, 11.89], [7.5, 11.28, 2.12], [14.52, 0.49, 4.79], [7.15, 12.06, 10.79], [14.11, 4.52, 15.03], [3.93, 9.18, 10.75], [5.7, 9.88, 8.44], [1.64, 7.2, 4.16], [1.69, 10.92, 0.74], [10.46, 8.17, 11.08], [3.57, 2.85, 1.84], [2.84, 6.74, 1.63], [6.43, 11.27, 13.29], [12.89, 7.44, 12.18], [13.06, 13.58, 1.33], [9.34, 5.28, 9.13], [6.98, 14.36, 5.36], [14.43, 1.65, 2.26], [13.23, 10.48, 5.17], [14.24, 7.87, 6.68], [5.56, 6.02, 9.62], [10.92, 13.5, 6.62], [9.79, 14.98, 3.12], [5.29, 13.82, 14.04], [11.39, 5.34, 5.33], [6.85, 3.95, 8.18], [2.36, 13.9, 1.54], [14.34, 12.34, 7.12], [12.96, 11.37, 9.31], [14.72, 5.52, 8.29], [14.27, 13.63, 13.96], [9.72, 1.45, 10.42], [10.59, 8.94, 3.07], [7.58, 2.62, 3.12], [8.4, 1.59, 14.76], [11.11, 12.6, 3.98], [2.75, 14.67, 6.38], [6.47, 8.11, 3.76], [1.45, 0.1, 14.37], [2.75, 4.95, 5.48], [0.69, 13.1, 10.29], [5.2, 1.18, 3.76], [8.45, 7.22, 1.97], [6.87, 4.98, 0.05], [9.59, 10.44, 14.51], [3.9, 9.81, 2.17], [2.16, 7.26, 9.81], [5.05, 5.16, 2.64], [10.59, 3.44, 2.22], [1.21, 7.49, 13.14], [3.51, 13.11, 10.28], [10.51, 13.28, 13.63], [7.77, 0.34, 8.86], [8.72, 8.02, 13.18], [10.07, 10.87, 7.87], [0.41, 3.69, 6.4], [1.75, 10.69, 6.96], [11.19, 5.61, 0.59], [3.0, 2.27, 9.02], [4.13, 0.59, 10.94], [8.64, 7.78, 7.43], [13.25, 10.37, 12.87], [11.68, 14.64, 9.8], [0.35, 0.8, 11.02], [12.0, 1.11, 5.81], [0.59, 3.86, 11.49], [4.9, 6.44, 13.77], [8.08, 4.97, 12.56], [8.02, 13.87, 1.22], [13.8, 1.17, 8.7], [11.99, 9.61, 0.54], [5.21, 11.9, 3.61], [14.85, 4.43, 2.62], [10.0, 12.32, 11.05], [0.32, 8.36, 0.55], [11.02, 0.98, 13.81], [8.29, 1.57, 6.39], [0.89, 10.16, 12.11], [4.89, 1.96, 14.68], [12.53, 6.9, 3.03], [7.85, 10.35, 6.18], [7.13, 0.34, 12.66], [15.1, 9.16, 9.39], [4.34, 4.63, 11.76], [4.1, 9.07, 6.33]]}}, "density": {"method": "The volume that VASP's r²SCAN+rVV10 gave after the learned potential's quench.", "known_error": "It was about 4% under the measured density in 32 chalcogenide glasses and films.", "g_per_cm3": 5.93}, "thermal_conductivity": {"method": "Calculated by the harmonic theory of Allen and Feldman, in r²SCAN+rVV10 without spin, by our plane-wave PAW DFT code. That relaxed the cell's atoms again at its volume, to 0.003 eV/Å, and found its force constants by perturbation theory, at 420 eV and Γ. They were interpolated to 4×4×4 wavevectors. The long-ranged forces of the Born charges are left out in this cell, where the filled and empty levels at that k-point, which may be a defect's, lie within 0.5 eV, and the levels there are smeared by 0.05 eV. A mode's diffusivity sums its couplings to the others by the heat flux, and we gave that sum's delta function a Gaussian's standard deviation of 0.26 meV, which is four spacings of the lower half of the modes. The modes have Bose–Einstein statistics, and the structure is frozen at every temperature. Anharmonicity, the long free paths of sound waves, any electrons' heat and a film's interfaces are left out.", "known_error": "It usually reads low, and it failed its check on changes. For about 35 chalcogenide glasses and films at room temperature, it gave a median of about 0.75 of the measured value, and 0.6 to 1.15 for eight in ten. Most bulk selenides read about 0.7, as did Ge₂Sb₂Te₅, the best-measured film, while one laboratory's films and two Te-rich glasses mostly read high. It followed the changes among bulk Ge–Ga–Se glasses, but among like tellurides it did worse than assuming none. Other temperatures are unchecked, and many such glasses soften or crystallise below 600 K.", "cautions": ["Some of these results are doubtful; see the notes after them."], "at_300_k_w_per_m_k": 0.142, "along_x_y_and_z_at_300_k_w_per_m_k": [0.141, 0.144, 0.14], "by_temperature_w_per_m_k": {"100 K": 0.134, "150 K": 0.138, "200 K": 0.14, "250 K": 0.141, "300 K": 0.142, "400 K": 0.142, "500 K": 0.142, "600 K": 0.142}, "notes_on_the_results": {"cautions": ["In this cell, some interpolated modes away from Γ are imaginary, and are left out."]}}, "run_times": ["r²SCAN+rVV10 relaxation, perturbation theory and Allen–Feldman sums in our DFT code (100 atoms): 5,159 s on 16 vCPUs (AMD EPYC)."]}